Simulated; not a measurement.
{"formula": "LaPd2Au", "space_group": "Pmma", "property": "Mössbauer parameters", "of": {"nucleus": "197Au"}, "method": {"name": "r²SCAN", "program": "dft", "known_error": "Those of linear gold(I) were 11 to 38% too small, and those of square-planar gold(III) up to 1.9 mm/s off, most of all where the measured one is near zero."}, "notes": ["Spin–orbit coupling is left out, which can move the gradients at and beside Au. In our tests it moved some heavy elements' by next to nothing, and Bi's in Bi₂Se₃ by over half.", "The line was fitted to shifts from −1.47 to +2.45 mm/s, so one outside that range may be further off."], "structure": {"cell": {"a": 5.408, "b": 4.368, "c": 6.974}, "sites": [["La", "2e", 0.25, 0, 0.2911], ["Pd", "2b", 0, 0.5, 0], ["Pd", "2e", 0.25, 0, 0.866], ["Au", "2f", 0.25, 0.5, 0.624]], "relaxed_in": "r²SCAN", "starting_structure": "a calculated one from the Alexandria database"}, "values": {"sites": {"Au": {"isomer_shift_mm_per_s": null, "quadrupole_splitting_mm_per_s": -1.52, "Vzz_1e21_V_per_m2": -14.3, "asymmetry": 0.05, "Vzz_axis": "along c"}}}, "ground_state": {"method": "r²SCAN", "program": "dft", "energy_above_hull_meV_per_atom": 22, "magnetic_order": "none"}, "notes_on_the_results": {"notes": ["The parameters are for atoms at rest. Velocities are for the γ ray of 77.3 keV. The splitting has the sign of eQVzz, for the ground level's tabulated quadrupole moment Q of +547 mb (Stone, IAEA, INDC(NDS)-0833, 2021).", "At Au the isomer shift comes out as +4.13 mm/s.", "By Löwdin's projections in the DFT code, Au's d orbitals hold 9.66 electrons, and dxy + dx²−y² − (dxz + dyz)/2 − dz² is +0.02, with z along the axis of Vzz. These counts move charge from anions to cations, so they compare only between sites with like neighbours, and to about 0.03 electron. A positive imbalance makes Vzz more positive, but uneven p orbitals, which aren't counted, often outweigh it.", "The isomer shift is against a source in Pt, from the density at the nucleus by a straight line that is fitted to the measured shifts of 12 sites. It misses those by nearly a fifth of their range, so the shift isn't given as a value."]}, "run_times": {"this_property": ["r²SCAN single point with electric field gradients (8 atoms, 2,464 k-points): 2.1 min on 4 vCPUs (Intel Xeon).", "r²SCAN single point with electric field gradients on a coarser k-mesh as a check (8 atoms, 1,134 k-points): 97 s on 4 vCPUs (Intel Xeon).", "r²SCAN single point (8 atoms, 560 k-points): 37 s on 4 vCPUs (AMD EPYC).", "Together these used 17 vCPU-minutes."]}}